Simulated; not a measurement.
{"formula": "KLiY2Cl8", "space_group": "P2/m", "property": "Bader charges", "method": {"name": "r²SCAN+rVV10, with Bader's analysis of the density", "program": "our DFT code", "known_error": "In our tests on over 100 crystals, our DFT code's and VASP's mean charges of an element differed by 0.01 e in the median, and by about 0.3 e at most, in perchlorates, where our DFT code's match a calculation with all the electrons."}, "notes": ["A Bader charge is not an oxidation state: in a salt it's usually smaller, and in an alloy it also counts how the atoms share the space.", "Our own script averages the atoms' charges, and gives any maximum of the density on a bond between two like atoms of a non-metal or metalloid to those atoms.", "The remaining notes are on the crystal's structure and ground state.", "The gap of a halide in r²SCAN+rVV10 is typically 25 to 35% too narrow, by our tests."], "structure": {"cell": {"a": 6.211, "b": 8.179, "c": 6.498, "beta": 94.18}, "sites": [["K", "1a", 0, 0, 0], ["Li", "1b", 0, 0.5, 0], ["Y", "2l", 0.5, 0.2588, 0.5], ["Cl", "2m", 0.2776, 0, 0.6325], ["Cl", "2n", 0.267, 0.5, 0.6533], ["Cl", "4o", 0.2478, 0.2835, 0.1672]], "relaxed_in": "r²SCAN+rVV10", "starting_structure": "a calculated one from the Alexandria database"}, "values": {"mean_charges_e": {"K": 0.85, "Li": 0.92, "Y": 2.19, "Cl": -0.77}, "mean_basin_volumes_Å3": {"K": 19.7, "Li": 4.0, "Y": 14.2, "Cl": 34.2}}, "ground_state": {"method": "r²SCAN+rVV10", "program": "our DFT code", "energy_above_hull_meV_per_atom": 66, "magnetic_order": "none"}, "run_times": {"this_property": ["Our DFT code, r²SCAN+rVV10 single point with Bader charges (12 atoms, 120 k-points): 14 s on 16 vCPUs (Intel Xeon)."]}}